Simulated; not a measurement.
{"formula": "SmBO3", "space_group": "P-1", "property": "refractive index and optical absorption", "method": {"name": "r²SCAN by independent particles, moved to HSE06's gap, without excitons, local fields, phonons or spin–orbit coupling", "program": "our DFT code", "known_error": "We have no test with 4f electrons held in the core, and in our tests on 54 other crystals with direct gaps over 1.2 eV, it missed the refractive index measured below the gap by 3% on average."}, "notes": ["Local fields, which are strong in a molecule or a molecular ion, would lower the index most along its bonds, and can halve the birefringence. The 4f electrons of Sm are held in the core, so every transition from or to them is missing, and the real crystal can absorb light below these onsets.", "The onsets share the error of HSE06's gap. In our tests on 19 crystals other than halides to which it gave over 6 eV, HSE06 missed the measured gap, mostly an edge of absorption, by 0.65 eV on average, and was usually too narrow.", "The remaining notes are on the crystal's structure and ground state.", "A measured crystal that otherwise matches it is reported with a distortion to a lower symmetry, which the calculated one lacks.", "A real form can lie above another if it is made at high pressure or temperature. DFT can also misrank two forms, as r²SCAN puts rutile above anatase, and hcp Co above bcc.", "Sm is calculated as trivalent, with its 4f electrons held in the core, so their moment and levels are left out. Its PAW file is pslibrary's, regenerated with an added f projector that was set by agreement with VASP.", "The gap in r²SCAN is usually too narrow, but the 4f levels that are left out, above all Pr's and Tb's, can really lie inside a wide gap, and make the real one narrower still."], "caution": "The crystal's structure or ground state is in some doubt; see the notes after the results.", "values": {"refractive_index_at_long_wavelengths": 1.81, "electronic_permittivity": 3.28, "refractive_index_at_589_nm": 1.83, "refractive_index_at_589_nm_by_polarisation": {"at 62° from a": 1.77, "at 32° from b": 1.85, "at 30° from a": 1.87}, "birefringence_at_long_wavelengths": 0.103, "birefringence_at_589_nm": 0.108, "abbe_number": 59, "onset_of_direct_absorption_at_1_per_μm_eV": 7.16, "onset_above_band_gap_eV": 0.19, "onset_of_direct_absorption_at_10_per_μm_eV": 7.62, "direct_absorption_at_589_nm_per_μm": 0, "efficiency_of_an_ideal_solar_cell_0.5_μm_thick_by_direct_absorption_percent": 0.0}, "structure": {"cell": {"a": 6.234, "b": 6.488, "c": 6.492, "alpha": 93.09, "beta": 107.91, "gamma": 107.44}, "sites": [["Sm", "2i", 0.0589, 0.3455, 0.271], ["Sm", "2i", 0.4377, 0.2178, 0.8133], ["B", "2i", 0.0228, 0.7861, 0.2405], ["B", "2i", 0.4905, 0.2712, 0.2763], ["O", "2i", 0.0305, 0.0262, 0.7706], ["O", "2i", 0.0891, 0.3636, 0.6464], ["O", "2i", 0.1499, 0.7169, 0.1282], ["O", "2i", 0.3752, 0.3845, 0.1279], ["O", "2i", 0.3781, 0.8343, 0.7971], ["O", "2i", 0.4539, 0.2661, 0.4707]], "relaxed_in": "r²SCAN", "starting_structure": "a measured one from the Crystallography Open Database"}, "ground_state": {"method": "r²SCAN", "program": "our DFT code", "energy_above_hull_meV_per_atom": 10, "magnetic_order_without_4f_moments": "none"}, "notes_on_the_results": {"notes": ["Every transition is moved up by 1.10 eV, which makes the least direct gap 7.10 eV, as in HSE06. The band gap in HSE06 is 6.97 eV, and without phonons nothing is absorbed between the two.", "The transition across r²SCAN's least direct gap, at Γ, is weak: its Kane energy 2|p|²/m is 0.21 eV, as a mean over polarisations. The first transition at that point whose mean Kane energy is 1 eV or more lies 0.70 eV higher.", "The polarisations' onsets lie close together: their spread, from where one reaches 1 per μm to where all do, is 0.05 eV.", "Up to 14 eV, the mean ε₂, smoothed, has a peak of 4.8 at 10.7 eV.", "The remaining notes are on the crystal's structure and ground state.", "The crystal's relaxation began in space group P1 with 20 atoms in the primitive cell, and ended within 0.03 Å of the higher symmetry of space group P-1.", "The crystal lies 10 meV per atom above another structure of this formula, one built by analogy with a form of GdBO₃, in space group C2/c."]}, "run_times": {"this_property": ["Our DFT code, HSE06 single point with band energies (20 atoms, 3×3×3 k-mesh, bands at 4 k-points): 98 s on 16 vCPUs (AMD EPYC).", "Our DFT code, r²SCAN single point with independent-particle optics, 2 runs (20 atoms, 96 k-points): 16 s (1 k-point for the optics, 59 empty bands) and 5.5 min (78 empty bands) on 16 vCPUs (AMD EPYC).", "Together these used 2.0 vCPU-hours."]}}